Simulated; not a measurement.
{"formula": "CaFeO3", "space_group": "Pnma", "property": "surface energy and work function", "of": {"face": "(1 0 0)", "termination": "2 O, with Ca at 0.95 Å beneath it as cut"}, "method": {"name": "r²SCAN on a slab", "program": "dft", "known_error": "In our r²SCAN tests on four faces of Fe and Ni, work functions were 0.25 to 1.0 eV too low, and Fe's mean surface energy matched measurement; other magnets' are untested."}, "notes": ["The slab was started in the crystal's magnetic order, and no other was tried at the face.", "The surface stress is rough: in our test on one face of a metal, it went from 0.8 to 1.9 N/m with the mesh and the thickness.", "The moments are sizes, for each element's outermost atoms, however deep those lie. Each is within a sphere whose radius is about 0.4 of its atom's shortest bond, so a change in that bond at the face changes the value by that alone.", "The cut breaks 20.2 Ca–O (2.44 to 2.93 Å) and 10.1 Fe–O (1.91 Å) bonds per nm², for the two new faces together.", "The slab's atoms weren't shaken in DFT, so any distortion that orders the orbitals at the face may have been missed. In our tests with a U on six faces whose ions have a choice of orbitals, shaking lowered two surface energies, by 12 and 23%.", "The slab is bare and stoichiometric. A learned potential (PET-OMat) chose its cut and starting positions, from which r²SCAN relaxed it. A reconstruction may have been missed, and no other thickness was tried.", "The remaining notes are on the crystal's structure and ground state.", "The measured crystal that matches it was made under high pressure, and may be only metastable at normal pressure.", "A non-collinear magnetic order, of which none was calculated, may be lower.", "Without a U, r²SCAN can turn an insulating oxide or halide with moments into a metal.", "r²SCAN can give a metal moments that are too large, or that the real one lacks, and can choose the wrong order."], "caution": "Some of these results are doubtful; see the notes after them.", "values": {"surface_energy_J_per_m2": 1.0, "work_function_eV": 5.8, "tensile_surface_stress_averaged_over_directions_N_per_m": 1.1, "outer_atoms_move_out_from_slab_middle_A": {"O": -0.16}, "moment_within_spheres_of_topmost_atoms_μB": {"Fe": 2.84}, "their_moment_within_spheres_in_the_crystal_μB": {"Fe": 3.15}}, "structure": {"cell": {"a": 5.323, "b": 7.482, "c": 5.287}, "sites": [["Ca", "4c", 0.0361, 0.25, 0.4933], ["Fe", "4a", 0, 0, 0], ["O", "4c", 0.4895, 0.25, 0.564], ["O", "8d", 0.2153, 0.5335, 0.7152]], "relaxed_in": "r²SCAN", "starting_structure": "a measured one from the Crystallography Open Database", "slab": {"atoms": 40, "thickness_A": 10.6, "surface_cell": {"a": 5.29, "b": 7.48, "gamma": 90.0}}}, "ground_state": {"method": "r²SCAN", "program": "dft", "energy_above_hull_meV_per_atom": 0, "magnetic_order": "ferromagnetic", "kind_of_order_is_decided_in_this_method": false}, "notes_on_the_results": {"notes": ["In r²SCAN+U (U = 2.5 eV on Fe) the crystal is a metal. Here it's relaxed and cut without the U, which our slabs keep only for closed shells, or for magnets with a clear gap. The slab's d or f electrons may still have settled in other orbitals than the crystal's, which isn't checked directly.", "The remaining notes are on the crystal's structure and ground state.", "Learned potentials relaxed some other structures of this formula and put them higher, and DFT didn't calculate them, so one may still be lower.", "The magnetic order is undecided, since the lowest states are too close to rank with confidence."]}, "run_times": {"this_property": ["The learned potential PET-OMat, first guess at the structure, which DFT may not use (20 atoms): 9 s on 4 vCPUs (AMD EPYC).", "The learned potential PET-OMat, screening and relaxations of candidate slabs, 5 runs: from 87 s to 2.9 min (both of those: at most 96 atoms, 1 face) on 16 vCPUs, summing to 11 min.", "r²SCAN relaxation in a fixed cell (40 atoms, 35 k-points, spin-polarised, cell with vacuum, 6 steps): 72 s on 16 vCPUs (AMD EPYC 9R45).", "r²SCAN single point, 4 runs (spin-polarised): from 1.9 min (20 atoms, 1,144 k-points) to 6.2 min (40 atoms, 88 k-points, cell with vacuum) on 4 vCPUs, summing to 13 min.", "r²SCAN relaxation in a fixed cell, 2 runs (40 atoms, spin-polarised, cell with vacuum, 6 steps): 1.9 min (35 k-points) and 1.9 min (49 k-points) on 16 vCPUs (AMD EPYC).", "r²SCAN single point, 2 runs (40 atoms, spin-polarised, cell with vacuum): 2.1 min (88 k-points) and 2.3 min (121 k-points) on 16 vCPUs (AMD EPYC).", "Together these used 6.2 vCPU-hours.", "These runs were for 3 cuts of its faces together."]}}